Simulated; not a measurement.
{"formula": "Mg2SnO4", "space_group": "Pbam", "property": "phonon spectrum", "method": {"name": "harmonic phonons by finite displacements in r²SCAN", "program": "The DFT code for the forces and phonopy 4.13 for the interpolation, with our own scripts for the force constants and sums", "known_error": "In our tests of r²SCAN on insulators without moments, the highest optical frequency at Γ, without any longitudinal shift, was typically 1.3% from the measured one (91 crystals) and the entropy at 298 K 1.2% (62), with nine in ten within about 6 and 4%, but one soft polar mode was 30% too low."}, "notes": ["The force constants are from frozen waves at 10 distinct wavevectors, on a superlattice that is at least 11 Å across.", "The LO–TO splitting is from Born charges and ε∞ found by perturbation theory with r²SCAN.", "The optical frequencies at Γ are without the shift of the longitudinal modes.", "The sums over the modes are given whether or not the crystal survives to each temperature, and leave out anharmonicity and thermal expansion.", "An instability between the calculated wavevectors could be missed, as could a weak one to a uniform strain.", "The Debye temperature is that of a Debye spectrum with the same mean frequency, and can lie far from the usual one, which rests on the sound waves.", "The dispersion's lines are in the reciprocal axes of the conventional cell, and run from Γ up to the wave that doubles the primitive cell. A point with * is interpolated, which is least sure for the lowest branches, and can make a real mode imaginary. At ζ = 0 the longitudinal modes have their shift for that direction.", "Wavevectors q are in the reciprocal axes of the conventional cell.", "The values leave out spin–orbit coupling.", "The remaining notes are on the crystal's structure and ground state.", "The gap in r²SCAN is typically 20 to 30% too narrow, by our tests."], "caution": "The crystal's structure or ground state is in some doubt; see the notes after the results.", "structure": {"cell": {"a": 5.149, "b": 9.828, "c": 3.069}, "sites": [["Mg", "4g", 0.0191, 0.288, 0], ["Sn", "2b", 0, 0, 0.5], ["O", "4g", 0.2097, 0.0886, 0], ["O", "4h", 0.2196, 0.8243, 0.5]], "relaxed_in": "r²SCAN", "starting_structure": "a calculated one from the Alexandria database"}, "values": {"has_imaginary_modes": false, "highest_frequency_cm-1": 734, "optical_frequencies_at_gamma_cm-1": [111, 124, 128, 137, 147, 164, 191, 195, 234, 236, 261, 288, 291, 294, 295, 342, 364, 368, 372, 372, 375, 387, 411, 429, 449, 461, 491, 492, 503, 518, 524, 532, 541, 578, 618, 618, 684, 686, 704], "highest_longitudinal_frequency_at_gamma_cm-1": 734, "frequencies_at_zone_boundary_cm-1": {"q = (0, 1/2, 0)": [74, 74, 74, 74, 122, 122, 127, 127, 185, 185, 206, 206, 235, 235, 295, 295, 334, 334, 358, 358, 368, 368, 375, 375, 416, 416, 454, 454, 484, 484, 498, 498, 522, 522, 537, 537, 616, 616, 685, 685, 708, 708], "q = (1/2, 0, 0)": [86, 86, 124, 124, 134, 134, 153, 153, 167, 167, 243, 243, 258, 258, 285, 285, 318, 318, 367, 367, 375, 375, 375, 375, 407, 407, 417, 417, 452, 452, 457, 457, 496, 496, 584, 584, 648, 648, 659, 659, 722, 722], "q = (1/2, 1/2, 0)": [89, 89, 98, 98, 150, 150, 167, 167, 169, 169, 234, 234, 268, 268, 277, 277, 319, 319, 368, 368, 373, 373, 375, 375, 401, 401, 426, 426, 452, 452, 457, 457, 496, 496, 587, 587, 637, 637, 669, 669, 718, 718], "q = (1/2, 1/2, 1/2)": [130, 130, 179, 179, 214, 214, 218, 218, 265, 265, 295, 295, 300, 300, 303, 303, 308, 308, 377, 377, 385, 385, 391, 391, 403, 403, 487, 487, 493, 493, 499, 499, 524, 524, 575, 575, 607, 607, 631, 631, 648, 648], "q = (0, 0, 1/2)": [131, 144, 161, 174, 198, 198, 207, 254, 258, 272, 272, 274, 290, 290, 297, 300, 306, 317, 340, 350, 351, 368, 393, 425, 450, 451, 467, 481, 482, 510, 513, 533, 543, 559, 562, 581, 598, 608, 626, 642, 646, 649], "q = (1/2, 0, 1/2)": [132, 132, 176, 176, 207, 207, 222, 222, 264, 264, 295, 295, 296, 296, 308, 308, 313, 313, 378, 378, 381, 381, 394, 394, 402, 402, 480, 480, 482, 482, 505, 505, 536, 536, 576, 576, 602, 602, 633, 633, 648, 648], "q = (0, 1/2, 1/2)": [138, 138, 178, 178, 190, 190, 227, 227, 269, 269, 274, 274, 282, 282, 299, 299, 314, 314, 349, 349, 360, 360, 409, 409, 456, 456, 467, 467, 494, 494, 518, 518, 564, 564, 576, 576, 589, 589, 639, 639, 647, 647]}, "dispersion_cm-1": {"(ζ, 0, 0)": {"ζ = 0": [0, 0, 0, 111, 124, 128, 137, 147, 164, 195, 195, 236, 246, 261, 288, 291, 294, 295, 364, 368, 371, 372, 375, 384, 387, 423, 429, 449, 461, 491, 492, 503, 518, 524, 532, 578, 618, 618, 675, 684, 704, 734], "ζ = 1/4*": [46, 71, 108, 110, 124, 135, 143, 161, 176, 180, 189, 226, 250, 264, 273, 297, 317, 336, 339, 368, 368, 374, 376, 383, 389, 410, 427, 453, 457, 459, 478, 492, 501, 506, 552, 591, 624, 633, 666, 678, 712, 730], "ζ = 1/2": [86, 86, 124, 124, 134, 134, 153, 153, 167, 167, 243, 243, 258, 258, 285, 285, 318, 318, 367, 367, 375, 375, 375, 375, 407, 407, 417, 417, 452, 452, 457, 457, 496, 496, 584, 584, 648, 648, 659, 659, 722, 722]}, "(0, ζ, 0)": {"ζ = 0": [0, 0, 0, 111, 124, 130, 137, 147, 164, 191, 195, 234, 236, 261, 288, 291, 295, 342, 358, 368, 370, 371, 372, 375, 411, 429, 449, 461, 467, 491, 492, 503, 518, 524, 536, 541, 616, 618, 684, 686, 704, 711], "ζ = 1/4*": [38, 39, 62, 101, 108, 125, 132, 170, 171, 173, 193, 229, 236, 247, 291, 295, 309, 348, 353, 365, 368, 370, 373, 375, 412, 424, 450, 459, 473, 491, 494, 502, 518, 525, 535, 541, 616, 617, 684, 686, 705, 710], "ζ = 1/2": [74, 74, 74, 74, 122, 122, 127, 127, 185, 185, 206, 206, 235, 235, 295, 295, 334, 334, 358, 358, 368, 368, 375, 375, 416, 416, 454, 454, 484, 484, 498, 498, 522, 522, 537, 537, 616, 616, 685, 685, 708, 708]}, "(0, 0, ζ)": {"ζ = 0": [0, 0, 0, 111, 124, 128, 137, 147, 164, 191, 195, 234, 236, 261, 288, 291, 294, 295, 342, 364, 371, 372, 375, 387, 411, 429, 449, 461, 471, 491, 492, 518, 524, 532, 541, 578, 618, 618, 679, 684, 686, 704], "ζ = 1/4*": [88, 122, 134, 153, 182, 194, 196, 212, 229, 231, 235, 268, 276, 277, 287, 296, 302, 318, 321, 322, 347, 361, 380, 399, 438, 446, 482, 485, 493, 498, 506, 510, 516, 542, 548, 570, 608, 635, 652, 654, 672, 675], "ζ = 1/2": [131, 144, 161, 174, 198, 198, 207, 254, 258, 272, 272, 274, 290, 290, 297, 300, 306, 317, 340, 350, 351, 368, 393, 425, 450, 451, 467, 481, 482, 510, 513, 533, 543, 559, 562, 581, 598, 608, 626, 642, 646, 649]}}, "density_of_states": {"bin_width_cm-1": 40, "percent_of_modes": [0, 1, 3, 6, 6, 7, 8, 11, 6, 9, 4, 8, 9, 4, 5, 5, 6, 2, 0]}, "mean_frequency_cm-1": 381, "mean_frequency_by_element_cm-1": {"Mg": 316, "Sn": 221, "O": 454}, "debye_temperature_of_the_mean_frequency_K": 731, "widest_gap_cm-1": 0, "zero_point_energy_meV_per_atom": 70.9, "vibrational_free_energy_meV_per_atom": {"50 K": 71, "100 K": 70, "200 K": 64, "298 K": 50, "600 K": -26, "1000 K": -182}, "vibrational_entropy_J_per_K_mol_atoms": {"50 K": 0.5, "100 K": 2.8, "200 K": 9.7, "298 K": 16.3, "600 K": 31.1, "1000 K": 43.2}, "isochoric_heat_capacity_J_per_K_mol_atoms": {"50 K": 1.5, "100 K": 5.9, "200 K": 14.2, "298 K": 18.6, "600 K": 23.0, "1000 K": 24.2}, "isochoric_specific_heat_at_298_K_J_per_g_K": 0.563, "mean_on_site_force_constant_N_per_m": {"Mg": 165, "Sn": 466, "O": 216}, "rms_displacement_along_one_axis_at_298_K_Å": {"Mg": 0.075, "Sn": 0.054, "O": 0.071}, "rms_displacement_along_one_axis_at_0_K_Å": {"Mg": 0.051, "Sn": 0.029, "O": 0.053}, "rms_displacement_by_axis_at_298_K_Å": {"Mg": {"a": 0.064, "b": 0.08, "c": 0.082}, "Sn": {"a": 0.062, "b": 0.052, "c": 0.049}, "O": {"a": 0.072, "b": 0.072, "c": 0.069}}}, "ground_state": {"method": "r²SCAN", "program": "dft", "energy_above_hull_meV_per_atom": 43, "magnetic_order": "none"}, "notes_on_the_results": {"notes": ["The zone's boundary is listed only where a wave doubles the cell. The softest mode there has 54% of its kinetic energy on Sn, 27% on O and 19% on Mg, and moves the atoms mostly along a.", "The spectrum has no gap wider than 6 cm⁻¹.", "The remaining notes are on the crystal's structure and ground state.", "The crystal lies 43 meV per atom above another structure of this formula, one from Alexandria in space group P4_122."]}, "run_times": {"this_property": ["r²SCAN single point, 63 runs: from 11 s (14 atoms, 64 k-points) to 38 s (28 atoms, 32 k-points) on 4 vCPUs (AMD EPYC), summing to 25 min.", "r²SCAN single point, 22 runs (56 atoms, 16 k-points): 14 to 21 s each on 16 vCPUs (AMD EPYC), summing to 6.2 min.", "r²SCAN DFPT permittivity and Born charges with their ground state (14 atoms, 64 k-points, further k-points of its own for the field's response): 13 s on 16 vCPUs (AMD EPYC).", "phonopy, phonon spectrum and thermal properties from given force constants (14 atoms): 3 s on 4 vCPUs (AMD EPYC).", "phonopy, phonon density of states from given force constants (14 atoms): 2 s on 4 vCPUs (AMD EPYC).", "phonopy, phonon dispersion from given force constants (14 atoms): 2 s on 4 vCPUs (AMD EPYC).", "Together these used 3.4 vCPU-hours."]}}